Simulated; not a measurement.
{"film": "phosphosilicate glass with one P to eight Si", "guest": "Co", "charge": "0", "method": "Plane-wave PAW DFT in our DFT code, at Γ, in fixed periodic cells with one added atom of the guest. Many starts were proposed by a learned potential, and r²SCAN found every structure here, with a cutoff of 330 eV, coarse grids and a held total spin. Energies are single points at those structures, with a free spin and the program's search for lower electronic states, in r²SCAN, r²SCAN+rVV10 and PBEsol at 570 eV, and in HSE06 and DD-PBE0 at 510 eV. (The cutoffs are smooth, and the program's warnings quote their upper ends, 10% higher.) Another method may prefer another site, spin or path than r²SCAN's. DD-PBE0 is PBE0 with 1/ε∞ of exact exchange, here 0.46. A full shell with a wide gap was tested for a magnetic state only in r²SCAN. There is no spin–orbit coupling, and no thermal or zero-point term. A cell's highest filled and lowest empty Kohn–Sham levels are given where they lie at the guest, shifted for its images, which can put them outside the gap.", "cells": "The film is modelled by 5 periodic cells, with no surface, which were chosen from 12 for a low energy and a wide gap. Each was built from chosen groups, with no dangling bond, by Wooten, Winer and Weaire's bond switching on our own rough springs, at a chosen 2.2 g/cm³, so its chemistry is assumed, and a deposited film has more defects. The learned potential PET-MAD-S 1.6 then relaxed each, with or without a brief anneal, and kept whichever of 50 or more local disturbances lowered it, and r²SCAN+rVV10 relaxed it to zero stress. This record uses 3 of them.", "check_against_measurements": "This film and charge haven't been checked. In the method's main check, which it missed, singly charged ions' barriers in SiO₂ and As₂Se₃ were about a quarter too low. Six looser comparisons were from 56% too low to 31% too high, and four disputed or doubtful measurements were missed by factors of 2 to 9.", "known_errors": "Cells' barriers scatter by a median 21% of their mean. A missed chain leaves a barrier too high, and a missed site too low. Searched twice as hard from another seed, 11 barriers under 2.8 eV moved by a mean of 7% (37% at worst). Higher ones are usually too high: 11 moved by a mean of 12% (39% at worst), mostly downwards. The RPA, at r²SCAN's structures, differed from 113 full shells' barriers by a mean of 4%, and VASP's r²SCAN from 14 barriers by 1%. In cells four times as large, 9 barriers at charge +1 moved by a mean of 1.4%, and 3 other saddles weren't found again. Real films have rarer and deeper traps, and other defects, than a few small cells do.", "film_alone": {"atoms_in_a_cell": {"Si": 32, "P": 4, "O": 74}, "density_g_per_cm3": 2.31, "r²SCAN_permittivity_at_Γ_as_a_median_of_three_cells": {"static": 4.0, "optical": 2.19}, "gap_at_Γ_eV": {"r²SCAN": 6.0, "r²SCAN+rVV10": 5.88, "PBEsol": 5.3, "HSE06": 7.1, "DD-PBE0": 10.04}}, "definitions": "A cell's barrier is the highest top on the lowest chain of hops found that takes the guest from its lowest site to a site at least 10 Å away, and counts from the lowest site. The search, in r²SCAN, pulled the guest from the low sites in many directions, ran elastic bands between some of them, converged the saddles that mattered, and relaxed to both sides of each. The other methods were run only at the first site and r²SCAN's one or two highest tops, so they can miss their own highest. It's that atom's own barrier, with no field and no other defect. The charge is the whole cell's, and the barrier has no correction for its images. The film's strain energy is that of its atoms as they stand, with the guest taken away, over the untouched film. Its lasting change compares the last site with the first, each emptied and relaxed. Two of the film's atoms count as bonded up to 0.33 Å over their covalent radii's sum, unless both are Si, Ge, B or P and they share two or more N, O or C neighbours. A bond is listed as broken or made only if their distance also changes by over 0.5 Å, and a metal's contacts with metals, Si or Ge aren't listed.", "this_charge's_mean_energy_over_the_stablest_at_mid-gap_eV": {"r²SCAN": 0.4, "HSE06": 0.65}, "mean_barrier_eV": {"r²SCAN": 2.31, "r²SCAN+rVV10": 2.32, "PBEsol": 2.08, "HSE06": 2.55, "DD-PBE0": 2.99}, "methods_spread_percent_of_r²SCAN's": 39, "methods_agree_on_the_cells'_order": false, "rates": {"about": "log₁₀ of the rate a second of such a move, from each method's mean barrier, with an assumed prefactor of 10¹³ a second, no field, and the film and the charge unchanged. An error of 0.2 eV is 1.5 powers of ten at 400 °C.", "100 °C": {"r²SCAN": -18.2, "r²SCAN+rVV10": -18.3, "PBEsol": -15.1, "HSE06": -21.4, "DD-PBE0": -27.4, "r²SCAN's_slowest_and_fastest_cells": [-22.2, -12.9]}, "400 °C": {"r²SCAN": -4.3, "r²SCAN+rVV10": -4.4, "PBEsol": -2.6, "HSE06": -6.1, "DD-PBE0": -9.4, "r²SCAN's_slowest_and_fastest_cells": [-6.5, -1.3]}}, "by_cell": {"cell 1": {"search": "4 paths that a learned potential proposed, 394 pulls (44 of them drawing together atoms of the film that had lost a bond) and 12 bands met 161 sites and 32 converged saddles, in 14,786 force calls, of which the last 4,152 gained little or nothing.", "barrier_eV": {"r²SCAN": 2.61, "r²SCAN+rVV10": 2.64, "PBEsol": 2.5, "HSE06": 2.87, "DD-PBE0": 3.39}, "r²SCAN": {"lowest_site": {"film's_bonds_changed": {"broken": {"P–O": 1}, "made": {"Si–O": 1}}, "neighbours_Å": "O 1.91, O 1.92, O 1.97, O 2.15", "guest's_Bader_charge_e": 1.39, "cell's_moment_μB": 3.0, "guest's_Hirshfeld_moment_μB": 2.66, "highest_filled_level": {"over_the_film's_valence_edge_eV": 1.74, "share_on_the_guest": 0.82}, "lowest_empty_level": {"over_the_film's_valence_edge_eV": 3.9, "share_on_the_guest": 0.88}, "film's_strain_energy_eV": 7.18, "atoms_within_3.6_Å_of_the_guest_xyz": "O 0.72 -1.06 -1.41; O 0.47 -1.05 1.54; O -1.90 -0.41 -0.29; O 1.53 1.49 0.22; P 1.94 -1.04 1.84; O 2.86 -0.44 0.80; O -0.48 2.82 1.06; P -2.43 -1.22 -1.43; P 0.27 -2.47 -1.81; Si 3.03 0.89 -0.49; Si 1.05 3.03 0.58; O -0.04 -3.27 -0.39; O -1.45 -2.21 -2.10"}, "highest_top": {"distance_from_the_lowest_site_Å": 12.3, "film's_bonds_changed_since_then": {"broken": {"Si–O": 1}, "made": {"P–O": 1}}, "neighbours_Å": "O 2.12, O 2.24, Si 2.37", "guest's_Bader_charge_e": 0.3, "cell's_moment_μB": 3.0, "guest's_Hirshfeld_moment_μB": 2.53, "highest_filled_level": {"over_the_film's_valence_edge_eV": 3.23, "share_on_the_guest": 0.54}, "lowest_empty_level": {"over_the_film's_valence_edge_eV": 4.83, "share_on_the_guest": 0.51}, "film's_strain_energy_eV": 1.54, "atoms_within_3.6_Å_of_the_guest_xyz": "O -1.77 -0.68 0.95; O -0.15 -1.45 -1.69; Si 0.58 -0.05 -2.30; O -1.44 1.82 1.43; O -2.36 0.77 -1.28; O -0.24 1.45 -2.51; Si -2.26 0.53 1.93; P -1.60 1.86 -1.88; O 2.18 0.26 -2.23; O -0.88 -3.06 0.23; Si -2.17 -2.25 0.75; Si -0.20 -3.01 -1.25; O 0.41 -1.36 3.03; Si -1.08 3.20 0.68; O -1.40 3.09 -0.93"}, "hops": [{"top_eV": 1.32, "top_is": "the highest point of a pull or a band, as no saddle converged", "neighbours_at_the_top_Å": "O 1.94, O 1.97, O 1.98, O 2.34, O 2.42", "next_site_eV": 0.25, "neighbours_there_Å": "O 1.88, O 1.94, O 1.98, O 2.36, O 2.44", "guest_moves_Å": 0.2, "film's_largest_move_Å": 0.5}, {"top_eV": 1.15, "top_is": "the highest point of a pull or a band, as no saddle converged", "neighbours_at_the_top_Å": "O 1.85, O 1.87, O 1.93", "next_site_eV": 0.15, "neighbours_there_Å": "O 1.86, O 1.91, O 2.00, O 2.24", "guest_moves_Å": 0.5, "film's_largest_move_Å": 0.6, "lesser_sites_passed": 1}, {"top_eV": 1.22, "top_is": "the highest point of a pull or a band, as no saddle converged", "neighbours_at_the_top_Å": "O 1.91, O 1.98, O 1.99, O 2.00", "next_site_eV": 0.26, "neighbours_there_Å": "O 1.85, O 2.02, O 2.02, O 2.12", "guest_moves_Å": 1.9, "film's_largest_move_Å": 1.7, "lesser_sites_passed": 1}, {"top_eV": 2.01, "neighbours_at_the_top_Å": "O 1.82, O 1.89, O 1.96, O 2.10", "next_site_eV": 0.49, "neighbours_there_Å": "O 1.85, O 1.91, O 2.05, O 2.27", "guest_moves_Å": 3.5, "film's_largest_move_Å": 2.2, "lesser_sites_passed": 3}, {"top_eV": 1.91, "neighbours_at_the_top_Å": "O 1.93, O 1.94, O 2.00, O 2.17", "next_site_eV": 1.25, "neighbours_there_Å": "O 1.84, O 1.95, O 2.15, O 2.18", "guest_moves_Å": 0.4, "film's_largest_move_Å": 2.6, "lesser_sites_passed": 1}, {"top_eV": 2.61, "neighbours_at_the_top_Å": "O 2.12, O 2.24, Si 2.37", "next_site_eV": 1.73, "neighbours_there_Å": "O 2.02, O 2.10, O 2.14, Si 2.29", "guest_moves_Å": 11.2, "film's_largest_move_Å": 2.8, "lesser_sites_passed": 12}], "film's_bonds_changed_at_the_end": {"broken": {"Si–O": 2}, "made": {"P–O": 1}}, "lasting_change_in_the_film_eV": -0.15}}, "cell 2": {"search": "13 paths that a learned potential proposed, 340 pulls (17 of them drawing together atoms of the film that had lost a bond) and 18 bands met 171 sites and 43 converged saddles, in 14,455 force calls, of which the last 4,112 gained little or nothing.", "barrier_eV": {"r²SCAN": 1.92, "r²SCAN+rVV10": 1.92, "PBEsol": 1.72, "HSE06": 1.94, "DD-PBE0": 2.12}, "r²SCAN": {"lowest_site": {"film's_bonds_changed": {"broken": {"P–O": 1}}, "neighbours_Å": "O 1.84, O 1.89, O 2.21, O 2.31", "guest's_Bader_charge_e": 1.32, "cell's_moment_μB": 3.0, "guest's_Hirshfeld_moment_μB": 2.62, "highest_filled_level": {"over_the_film's_valence_edge_eV": 1.98, "share_on_the_guest": 0.71}, "lowest_empty_level": {"over_the_film's_valence_edge_eV": 4.31, "share_on_the_guest": 0.82}, "film's_strain_energy_eV": 6.65, "atoms_within_3.6_Å_of_the_guest_xyz": "O 0.28 -1.15 1.41; O -1.75 0.62 -0.36; O 0.72 -1.57 -1.37; O 1.32 1.82 0.51; O -1.84 -1.86 -0.63; Si 0.59 -0.36 2.73; O 1.30 0.59 -2.51; P -2.84 -0.49 -0.48; Si -0.77 -2.22 -1.78; O 0.00 1.19 2.70; Si 1.92 -0.88 -2.24; Si 0.67 2.41 1.93; O 3.23 -0.77 -1.27; O -3.29 -0.80 1.08"}, "highest_top": {"distance_from_the_lowest_site_Å": 3.1, "film's_bonds_changed_since_then": {"broken": {"P–O": 2}, "made": {"P–O": 1}}, "neighbours_Å": "O 1.86, O 1.92, O 2.05, O 2.26", "guest's_Bader_charge_e": 1.33, "cell's_moment_μB": 3.0, "guest's_Hirshfeld_moment_μB": 2.63, "highest_filled_level": {"over_the_film's_valence_edge_eV": 1.85, "share_on_the_guest": 0.76}, "lowest_empty_level": {"over_the_film's_valence_edge_eV": 3.48, "share_on_the_guest": 0.81}, "film's_strain_energy_eV": 8.81, "atoms_within_3.6_Å_of_the_guest_xyz": "O -1.18 -0.04 1.44; O 1.32 -1.29 0.55; O 1.19 1.48 0.78; O 1.31 -0.33 -1.81; P 1.26 0.74 2.09; Si 2.15 -1.42 -0.80; Si -1.51 -1.26 2.41; Si 1.16 0.41 -3.28; O -1.56 -3.07 -0.81"}, "hops": [{"top_eV": 1.1, "top_is": "the highest point of a pull or a band, as no saddle converged", "neighbours_at_the_top_Å": "O 1.76, O 1.77, O 2.03", "next_site_eV": 0.7, "neighbours_there_Å": "O 1.77, O 1.81, O 1.89", "guest_moves_Å": 1.2, "film's_largest_move_Å": 2.2, "lesser_sites_passed": 3}, {"top_eV": 1.18, "neighbours_at_the_top_Å": "O 1.85, O 1.89, O 1.99, O 2.23", "next_site_eV": 0.89, "neighbours_there_Å": "O 1.87, O 1.92, O 2.08, O 2.17", "guest_moves_Å": 1.7, "film's_largest_move_Å": 1.5, "lesser_sites_passed": 3}, {"top_eV": 1.92, "neighbours_at_the_top_Å": "O 1.86, O 1.92, O 2.05, O 2.26", "next_site_eV": 0.6, "neighbours_there_Å": "O 1.77, O 1.92, P 2.17", "guest_moves_Å": 2.0, "film's_largest_move_Å": 2.0, "lesser_sites_passed": 1}, {"top_eV": 1.7, "neighbours_at_the_top_Å": "O 1.89, O 2.36, O 2.38", "next_site_eV": 1.41, "neighbours_there_Å": "O 1.85, O 2.03, O 2.31", "guest_moves_Å": 2.0, "film's_largest_move_Å": 1.1, "lesser_sites_passed": 2}, {"top_eV": 1.61, "neighbours_at_the_top_Å": "O 1.88, O 2.20, O 2.20", "next_site_eV": 1.4, "neighbours_there_Å": "O 2.07", "guest_moves_Å": 1.0, "film's_largest_move_Å": 0.5}, {"top_eV": 1.57, "neighbours_at_the_top_Å": "O 2.43", "next_site_eV": 1.2, "neighbours_there_Å": "O 2.05", "guest_moves_Å": 7.4, "film's_largest_move_Å": 0.2, "lesser_sites_passed": 4}], "film's_bonds_changed_at_the_end": {"made": {"P–O": 1}}, "lasting_change_in_the_film_eV": 0.0}}, "cell 3": {"search": "8 paths that a learned potential proposed, 216 pulls (42 of them drawing together atoms of the film that had lost a bond) and 9 bands met 139 sites and 21 converged saddles, in 10,590 force calls, of which the last 4,389 gained little or nothing.", "barrier_eV": {"r²SCAN": 2.41, "r²SCAN+rVV10": 2.4, "PBEsol": 2.01, "HSE06": 2.85, "DD-PBE0": 3.46}, "r²SCAN": {"lowest_site": {"film's_bonds_changed": {"broken": {"Si–O": 1, "P–O": 2}, "made": {"Si–O": 1, "P–O": 1}}, "neighbours_Å": "O 1.87, O 1.95, P 2.29, O 2.48", "guest's_Bader_charge_e": 1.14, "cell's_moment_μB": 3.0, "guest's_Hirshfeld_moment_μB": 2.59, "highest_filled_level": {"over_the_film's_valence_edge_eV": 1.98, "share_on_the_guest": 0.3}, "lowest_empty_level": {"over_the_film's_valence_edge_eV": 4.03, "share_on_the_guest": 0.8}, "film's_strain_energy_eV": 6.4, "atoms_within_3.6_Å_of_the_guest_xyz": "O 1.45 -1.05 -0.54; O -0.15 0.66 1.83; P -0.36 0.72 -2.14; O -1.83 -1.49 0.76; Si 1.28 -2.60 -0.32; O -0.95 -0.62 -2.80; O 0.47 -2.80 1.12; O 2.64 1.58 0.69; O 0.88 1.18 -2.82; P -0.11 1.94 2.59; Si -1.13 -2.96 1.16; O -2.99 0.89 1.41; O 0.96 3.36 -0.55; Si -3.14 -0.73 1.46; O -1.57 1.69 -2.69; O 2.45 -0.38 2.55"}, "highest_top": {"distance_from_the_lowest_site_Å": 4.5, "film's_bonds_changed_since_then": {"broken": {"Si–O": 1, "P–O": 1}, "made": {"Si–O": 1, "P–O": 1}}, "neighbours_Å": "O 1.80, P 2.12, O 2.13, O 2.16, O 2.26", "guest's_Bader_charge_e": 1.01, "cell's_moment_μB": 3.0, "guest's_Hirshfeld_moment_μB": 2.12, "highest_filled_level": {"over_the_film's_valence_edge_eV": 3.26, "share_on_the_guest": 0.15}, "lowest_empty_level": {"over_the_film's_valence_edge_eV": 4.54, "share_on_the_guest": 0.61}, "film's_strain_energy_eV": 6.64, "atoms_within_3.6_Å_of_the_guest_xyz": "O -0.91 -1.36 -0.76; P -1.06 0.46 1.77; O 1.94 0.73 -0.48; O 0.19 1.36 1.67; O -0.17 1.94 -1.15; Si 1.42 2.17 -1.07; Si 2.62 -0.57 -1.26; O 2.35 -1.80 -0.29; O -2.62 1.13 -1.13; O -2.74 0.07 1.43; O -0.86 -0.45 3.05; Si -1.47 -1.92 -2.13; Si -1.65 2.25 -1.76; O 1.87 -0.75 -2.65"}, "hops": [{"top_eV": 1.24, "top_is": "the highest point of a pull or a band, as no saddle converged", "neighbours_at_the_top_Å": "O 1.87, O 1.92, O 2.11, O 2.33", "next_site_eV": 0.0, "neighbours_there_Å": "O 1.85, O 1.98, P 2.29, O 2.34", "guest_moves_Å": 0.7, "film's_largest_move_Å": 0.3, "lesser_sites_passed": 2}, {"top_eV": 1.48, "neighbours_at_the_top_Å": "O 1.87, P 2.22, O 2.33", "next_site_eV": 0.33, "neighbours_there_Å": "O 1.86, O 2.01, O 2.27, P 2.28", "guest_moves_Å": 1.3, "film's_largest_move_Å": 1.2, "lesser_sites_passed": 3}, {"top_eV": 1.72, "neighbours_at_the_top_Å": "O 1.92, O 1.94, O 2.17, O 2.35", "next_site_eV": 0.28, "neighbours_there_Å": "O 1.92, O 1.97, O 2.01, O 2.06", "guest_moves_Å": 4.6, "film's_largest_move_Å": 2.0, "lesser_sites_passed": 2}, {"top_eV": 1.35, "neighbours_at_the_top_Å": "O 1.89, O 1.94, O 2.25, O 2.35", "next_site_eV": 0.07, "neighbours_there_Å": "O 1.81, O 1.95, O 2.15, O 2.16", "guest_moves_Å": 3.9, "film's_largest_move_Å": 1.3, "lesser_sites_passed": 4}, {"top_eV": 2.41, "neighbours_at_the_top_Å": "O 1.80, P 2.12, O 2.13, O 2.16, O 2.26", "next_site_eV": 0.62, "neighbours_there_Å": "O 1.80, O 2.13, O 2.19, P 2.19", "guest_moves_Å": 0.5, "film's_largest_move_Å": 1.0, "lesser_sites_passed": 1}, {"top_eV": 2.32, "neighbours_at_the_top_Å": "O 1.94, O 2.10, O 2.25", "next_site_eV": 1.77, "neighbours_there_Å": "O 2.16", "guest_moves_Å": 6.6, "film's_largest_move_Å": 1.7, "lesser_sites_passed": 7}], "film's_bonds_changed_at_the_end": {"broken": {"Si–O": 1, "P–O": 1}, "made": {"Si–O": 1, "P–O": 2}}, "lasting_change_in_the_film_eV": -1.37}}}, "doubts": ["Some of these results are doubtful; see the notes after them."], "notes_on_the_results": {"doubts": ["In cell 1 the guest leaves the film damaged, so a lower way probably exists, which may be a collective one.", "At the highest top in cell 2, the program questions the state or energy in DD-PBE0 (changed_orbitals).", "In the single step over the highest top in cell 2, one of the film's atoms moves 1.7 Å, and the guest only 0.5 Å. That may be what frees the guest, or a lower chain may avoid it.", "In the single step over the highest top in cell 3, one of the film's atoms moves 1.1 Å, and the guest only 0.2 Å. That may be what frees the guest, or a lower chain may avoid it."]}, "run_times": ["further relaxations at one charge, in r²SCAN at the searches' cutoff, in our DFT code, 3 runs (111 atoms): 2,085 to 6,813 s each on 16 vCPUs (AMD EPYC, Intel Xeon).", "a stretch of the search for hops, in r²SCAN at the searches' cutoff, in our DFT code, 10 runs (111 atoms): 3,238 to 11,367 s each on 16 vCPUs (AMD EPYC, Intel Xeon).", "a stretch of the search for hops, in r²SCAN at the searches' cutoff, in our DFT code, 4 runs (111 atoms): 246 to 3,767 s each on one H100.", "searches for saddles and their ends with a learned potential, and not DFT, 6 runs (111 atoms): 294 to 771 s each on one shared H100.", "saddles from proposed paths, in r²SCAN at the searches' cutoff, in our DFT code, 3 runs (111 atoms): 371 to 1,115 s each on one H100.", "single points in r²SCAN, with the search for lower states, in our DFT code, 11 runs (110 to 111 atoms): 163 to 2,666 s each on 8 vCPUs (AMD EPYC, AMD EPYC 9755, Intel Xeon).", "single points in r²SCAN, then r²SCAN+rVV10, then PBEsol, with the search for lower states, in our DFT code, 7 runs (111 atoms): 377 to 958 s each on 8 vCPUs (AMD EPYC, AMD EPYC 9755, Intel Xeon).", "single points in HSE06, then DD-PBE0, with the search for lower states, in our DFT code, 7 runs (111 atoms): 37 to 67 s each on one H100.", "relaxations of the film with the guest taken out, in r²SCAN at the searches' cutoff, in our DFT code, 3 runs (110 atoms): 382 to 853 s each on 4 vCPUs (Intel Xeon).", "bands that could complete a lower chain, in r²SCAN at the searches' cutoff, in our DFT code, 2 runs (111 atoms): 139 to 150 s each on one H100."]}